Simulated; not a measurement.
{"material": "amorphous Al₅₆Sr₂₇Si₁₇ oxide", "family": "amorphous high-κ oxides", "design": {"base": "Al", "second": "Si", "second_percent": 17, "third": "Sr", "third_percent": 27, "fourth": null, "fourth_percent": 0, "nitrogen": 0}, "nominal_atomic_percent": {"Al": 22.86, "O": 59.18, "Si": 6.94, "Sr": 11.02}, "method": "One cell of this glass, which learned potentials quenched from the melt and DFT then relaxed. One cell's values scatter about the glass's. Springs kept the hot anions from pairing. So fast a quench leaves more disorder than a real glass has, and the composition may really crystallise or unmix. VASP then calculated the cells in r²SCAN+rVV10 at one k-point, without spin. A cell counts as relaxed if no force is over 0.15 eV/Å. A learned potential proposes how the ions follow a strain or a field, and directions in which it slides are pinned. That can leave one cell's modulus a fifth too high. The moduli are Voigt's averages, an upper bound. Neighbours are counted within 1.32 times the cation's usual distance to its three nearest anions, and their means are over the cations. The mean bond length averages each kind of bond's median. The formation energy is from the elements' crystals and molecules, whose runs had their own cutoff and k-meshes, with no correction. The electrons' responses are plain r²SCAN's. The spectrum is of independent electrons on a finer mesh, with the empty bands raised by HSE06's shift. Tauc's line is fitted where α is 30,000 to 200,000 per cm, and no gap is given where it ends well below the cells' lowest transitions. The index is at 633 nm, from ε∞ in a finite field, with that spectrum's dispersion.", "check_against_measurements": {"summary": "Against measurements on dense films and bulk glasses of oxides and oxynitrides, this method's mean error, and its root-mean-square error in a change, were: density 1% low and 5% (45 cases); Young's modulus 18% low and 21% (29 cases); index 1% high and 3% (34 cases); dielectric constant κ 3% low and 37% (76 cases); Tauc gap 13% low and 23% (31 cases, and 1 with no value). Over amorphous materials of all sorts, they were 1% high and 2% for 50 bond lengths, and 1% high and 13% for 53 coordination numbers. No formation energy or thermal conductivity was compared.", "properties": {"density": {"bar": "met", "least_change_taken_as_resolved": "12%"}, "Young's modulus": {"bar": "missed, with an error in a change of 21% (23% among films), against a bar of 11% and 64% for predicting no change", "least_change_taken_as_resolved": "26%"}, "refractive index": {"bar": "missed, with an error in a change of 4.1% among films, against a bar of 3.5% and 19% for predicting no change", "least_change_taken_as_resolved": "7%"}, "dielectric constant κ": {"bar": "missed, with an error in a change of 37% (45% among films), against a bar of 15% and 90% for predicting no change", "least_change_taken_as_resolved": "57%"}, "Tauc gap": {"bar": "missed, with an error in a change of 23%, against a bar of 9% and 39% for predicting no change", "least_change_taken_as_resolved": "26%"}, "mean bond length": {"bar": "missed, with an error in a change of 2.7% among films, against a bar of 2% and 22% for predicting no change", "least_change_taken_as_resolved": "4%"}, "mean coordination number": {"bar": "missed, with an error in a change of 13% (15% among films), against a bar of 10% and 69% for predicting no change", "least_change_taken_as_resolved": "17%"}}}, "atoms_in_the_cell": {"Al": 22, "O": 58, "Si": 7, "Sr": 11}, "density_g_per_cm3": 3.427, "youngs_modulus_gpa": 92.959, "mean_coordination": 4.925, "mean_bond_length_angstrom": 2.07, "formation_energy_ev_per_atom": -3.239, "static_dielectric_constant": 9.086, "refractive_index": 1.655, "tauc_gap_ev": 5.765, "bulk_modulus_gpa": 73.565, "shear_modulus_gpa": 36.047, "electronic_dielectric_constant": 2.694, "hse06_gap_between_levels_at_gamma_ev": 5.37, "failures": [], "structure_from_the_learned_potential": {"cubic_cell_side_angstrom": 10.919, "positions_angstrom": {"Al": [[7.795, 8.791, 9.188], [0.932, 6.156, 5.768], [1.402, 3.364, 4.13], [8.079, 3.969, 10.322], [6.667, 1.117, 9.886], [9.949, 9.974, 0.289], [0.443, 3.314, 6.973], [3.246, 3.288, 1.728], [1.961, 9.719, 1.132], [4.412, 9.723, 6.983], [6.638, 0.418, 5.029], [8.936, 9.76, 3.258], [5.18, 7.268, 8.744], [0.434, 4.325, 9.917], [9.725, 6.885, 3.891], [5.554, 1.378, 7.556], [4.084, 1.143, 10.897], [3.223, 1.845, 5.719], [0.51, 0.379, 3.064], [0.961, 1.105, 10.515], [0.187, 2.669, 1.721], [8.066, 2.742, 6.756]], "O": [[1.158, 4.227, 8.287], [7.247, 4.291, 6.609], [0.47, 8.943, 0.627], [5.525, 1.183, 3.866], [9.646, 4.511, 9.926], [5.79, 10.802, 6.552], [3.208, 7.698, 3.656], [3.191, 0.442, 4.652], [0.05, 7.024, 7.071], [1.528, 3.774, 2.352], [3.643, 2.875, 0.058], [7.434, 10.092, 4.123], [3.158, 8.359, 1.163], [4.528, 9.983, 2.764], [8.82, 10.471, 1.639], [5.518, 7.674, 2.263], [10.378, 10.297, 4.044], [10.448, 0.192, 9.98], [1.83, 10.174, 2.813], [0.72, 2.872, 10.907], [8.712, 8.608, 7.64], [4.563, 2.498, 6.67], [0.402, 2.023, 3.666], [4.198, 8.651, 8.313], [9.774, 2.659, 7.125], [9.617, 5.509, 2.827], [1.718, 1.42, 8.935], [9.436, 3.145, 1.865], [7.323, 3.969, 3.186], [5.707, 0.596, 0.519], [3.046, 3.178, 4.593], [4.943, 6.141, 4.917], [6.472, 7.803, 9.832], [8.831, 8.039, 2.964], [7.656, 1.732, 5.413], [6.122, 6.55, 7.426], [7.338, 10.47, 9.377], [6.845, 4.694, 9.243], [8.917, 7.001, 5.471], [7.568, 2.368, 10.718], [4.406, 8.636, 5.614], [0.51, 6.957, 4.256], [2.559, 0.114, 0.069], [1.59, 1.937, 6.515], [1.041, 5.81, 10.676], [0.324, 0.897, 1.39], [0.704, 4.394, 5.494], [2.544, 6.784, 6.086], [8.927, 8.687, 10.505], [7.187, 1.847, 8.05], [4.936, 1.31, 9.2], [3.992, 4.783, 2.12], [4.08, 6.108, 9.454], [7.872, 5.033, 0.885], [8.663, 6.067, 7.94], [3.584, 1.583, 2.197], [0.712, 10.37, 7.215], [3.24, 0.119, 7.15]], "Si": [[4.102, 0.552, 3.324], [9.34, 7.215, 7.036], [1.742, 0.597, 7.582], [8.533, 4.429, 2.285], [3.808, 7.186, 5.149], [7.177, 5.384, 7.805], [4.122, 8.428, 2.476]], "Sr": [[6.726, 7.748, 4.645], [1.462, 9.296, 5.07], [9.752, 6.672, 0.397], [2.027, 7.369, 9.047], [5.457, 3.877, 4.63], [5.499, 5.729, 0.588], [7.427, 1.64, 2.132], [1.931, 6.188, 2.008], [6.692, 9.356, 0.903], [3.593, 3.745, 8.773], [9.375, 0.214, 7.86]]}}, "structure_relaxed_by_dft": {"cubic_cell_side_angstrom": 10.912, "positions_angstrom": {"Al": [[7.787, 8.799, 9.163], [0.924, 6.147, 5.792], [1.396, 3.343, 4.135], [8.07, 3.953, 10.292], [6.667, 1.116, 9.884], [9.955, 9.958, 0.267], [0.455, 3.313, 6.971], [3.245, 3.283, 1.739], [1.965, 9.717, 1.13], [4.411, 9.736, 6.979], [6.642, 0.418, 5.027], [8.927, 9.743, 3.253], [5.147, 7.288, 8.761], [0.44, 4.312, 9.906], [9.717, 6.868, 3.887], [5.557, 1.401, 7.555], [4.095, 1.157, 10.91], [3.229, 1.822, 5.725], [0.499, 0.359, 3.063], [0.97, 1.106, 10.509], [0.196, 2.652, 1.725], [8.067, 2.758, 6.738]], "O": [[1.174, 4.214, 8.285], [7.248, 4.308, 6.595], [0.497, 8.93, 0.569], [5.531, 1.175, 3.859], [9.642, 4.473, 9.881], [5.79, 10.814, 6.549], [3.207, 7.692, 3.652], [3.188, 0.429, 4.635], [0.03, 7.017, 7.08], [1.531, 3.759, 2.358], [3.675, 2.897, 0.067], [7.421, 10.078, 4.108], [3.151, 8.342, 1.147], [4.525, 9.97, 2.739], [8.842, 10.451, 1.631], [5.517, 7.653, 2.255], [10.359, 10.28, 4.054], [10.456, 0.19, 9.961], [1.806, 10.13, 2.814], [0.737, 2.869, 10.909], [8.693, 8.623, 7.604], [4.565, 2.511, 6.66], [0.396, 2.005, 3.655], [4.181, 8.682, 8.321], [9.774, 2.669, 7.11], [9.622, 5.512, 2.801], [1.73, 1.423, 8.936], [9.44, 3.131, 1.863], [7.314, 3.976, 3.164], [5.718, 0.59, 0.525], [3.042, 3.141, 4.578], [4.945, 6.139, 4.914], [6.469, 7.812, 9.814], [8.813, 8.022, 2.965], [7.666, 1.73, 5.405], [6.061, 6.541, 7.438], [7.345, 10.476, 9.363], [6.812, 4.677, 9.237], [8.898, 6.964, 5.465], [7.565, 2.362, 10.721], [4.4, 8.638, 5.617], [0.504, 6.948, 4.271], [2.574, 0.12, 0.076], [1.582, 1.934, 6.507], [1.019, 5.796, 10.692], [0.346, 0.883, 1.386], [0.716, 4.385, 5.494], [2.535, 6.781, 6.071], [8.929, 8.685, 10.472], [7.19, 1.871, 8.044], [4.943, 1.313, 9.201], [3.993, 4.77, 2.167], [4.048, 6.155, 9.512], [7.881, 5.021, 0.861], [8.613, 6.1, 7.966], [3.596, 1.57, 2.172], [0.726, 10.35, 7.224], [3.248, 0.151, 7.122]], "Si": [[4.11, 0.545, 3.312], [9.315, 7.213, 7.03], [1.743, 0.606, 7.579], [8.539, 4.423, 2.266], [3.807, 7.184, 5.15], [7.139, 5.389, 7.803], [4.118, 8.412, 2.463]], "Sr": [[6.719, 7.728, 4.621], [1.462, 9.269, 5.079], [9.715, 6.645, 0.34], [2.01, 7.494, 9.231], [5.433, 3.878, 4.595], [5.492, 5.693, 0.61], [7.439, 1.63, 2.136], [1.907, 6.176, 2.037], [6.69, 9.339, 0.9], [3.623, 3.799, 8.774], [9.372, 0.229, 7.844]]}}, "run_times": ["melt and quench on the learned potential PET-MAD-S 1.6 (with VASP's single points, to correct its pressure), 6 runs (98 to 103 atoms): 4,747 to 7,604 s each on 4 vCPUs (AMD EPYC).", "r²SCAN+rVV10 relaxation in VASP, 6 runs (98 to 103 atoms): 386 to 1,007 s each on 16 vCPUs (AMD EPYC).", "r²SCAN response to a field in VASP, 4 runs (98 to 103 atoms): 1,317 to 1,961 s each on 16 vCPUs (AMD EPYC).", "r²SCAN+rVV10 force constants in VASP, 4 runs (98 to 103 atoms): 681 to 857 s each on 16 vCPUs (AMD EPYC).", "r²SCAN+rVV10 elastic constants in VASP, 5 runs (98 to 103 atoms): 716 to 1,153 s each on 16 vCPUs (AMD EPYC, Intel Xeon).", "HSE06 levels in VASP, 4 runs (98 to 103 atoms): 138 to 1,740 s each on 16 vCPUs (AMD EPYC).", "r²SCAN optical spectrum in VASP, 4 runs (98 to 103 atoms): 747 to 924 s each on 16 vCPUs (AMD EPYC)."]}